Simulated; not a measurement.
{"reaction": "Si(iBu)Cl3 → SiCl3 + iBu", "what": "Loss of iBu from trichloro(isobutyl)silane as a radical, in the gas", "ligands": {"iBu": "isobutyl"}, "about": "Each species is calculated as one uncharged molecule in vacuum, in its lowest form found, whatever its form in a real solid, liquid or vapour. Molecules are chosen to fill series, and some have never been made.", "series": ["Loss of iBu from M(iBu)Cl3 as a radical, in the gas", "Loss of X from SiCl3X as a radical, in the gas", "Loss of iBu from Si(iBu)Z3 as a radical, in the gas"], "method": {"program": "The DFT code, in Gaussian basis sets, with all electrons and scalar relativity (X2C).", "structures": "Shapes, conformers and spins were searched with the learned potential OrbMol-v2. The lowest few of each spin were then relaxed in PBE0-D3(BJ), which also gave the harmonic vibrations. That used x2c-TZVPPall on C and H, and the energies' basis on other atoms.", "energies": "Single points on those structures, each with a search for lower electronic states, in x2c-TZVPPall (quadruple zeta from K on) with added diffuse functions, and with no counterpoise correction. Open shells are unrestricted, and so is a singlet where that lowers it. Each species has the spin that is lowest in ωB97M-V, which is the main method. ωB97M(2) is a double hybrid.", "CCSD(T)": "On restricted Hartree–Fock orbitals, in x2c-TZVPPall, plus MP2's change on going to x2c-QZVPPall with added diffuse functions. Hf to Hg instead have cc-pwCVTZ-PP and cc-pwCVQZ-PP, with core potentials. The valence is correlated, with any shells just under it, and the rest is frozen. It isn't extrapolated to a complete basis.", "thermal_terms": "An ideal gas at 1 bar, of rigid rotors with PBE0-D3(BJ)'s unscaled harmonic vibrations. The entropy of modes under about 100 cm⁻¹ is damped by Grimme's formula. Only one conformer counts, so entropies and free energies of floppy molecules are rough. All the methods share these terms, and the spin–orbit shift.", "charges_and_bond_orders": "Intrinsic charges and spin populations come from the DFT code's own form of intrinsic atomic orbitals, and bond orders are Wiberg–Mayer indices in similar orbitals.", "spin_orbit_coupling": "Only degenerate radicals' first-order lowering is counted, from their PBE0 orbitals, or for a free atom from the DFT code's built-in PBE atom."}, "check_against_measurements": "On 36 measured main-group bond enthalpies (nearly all to H, halogens or alkyls, and none of them to Ga or In), ωB97M-V is off by a mean of 10 kJ/mol (3.1%), and passes the marks that were set beforehand. Its changes between like molecules are 18% off, and 40 of the 40 clear ones have the right sign. The other methods' mean errors are PBE0-D3(BJ) 4.7% on 39, r²SCAN-D4 5.4% on 39, ωB97M(2) 3.3%, CCSD(T) 3.3% on 38. Cases that the two ωB97M functionals were probably fitted to don't count for those.", "check_of_the_search": "Of 139 random reactions that were searched again, with 2.5 times the effort and other random starts, 0 of 263 species and 2 of 32 saddles came out over 4 kJ/mol lower. The largest fall in a barrier was 41 kJ/mol (13%). The reaction enthalpies moved by a mean of 0.1 kJ/mol (0.04%). That leaves out 1 whose repeat hadn't ended.", "products_less_reactants": {"enthalpy_at_298_K_kJ_per_mol": {"ωB97M-V": 387.5, "PBE0-D3(BJ)": 364.1, "r²SCAN-D4": 344.6, "ωB97M(2)": 389.2, "CCSD(T)": 382.0}, "agreement": "The 5 values agree on its sign. They span 45 kJ/mol, or 12% of ωB97M-V's.", "its_parts_kJ_per_mol": {"ωB97M-V electronic energy": 401.6, "spin–orbit shift": 0.0, "PBE0-D3(BJ) zero-point energy": -16.8, "heating to 298 K": 2.7}, "PBE0-D3(BJ)_entropy_at_298_K_J_per_mol_K": 194, "ωB97M-V_Gibbs_energy_at_1_bar_kJ_per_mol": {"298 K": 329, "500 K": 288, "700 K": 247}, "D3(BJ)_dispersion's_part_of_PBE0's_value_kJ_per_mol": 17.4}, "the_broken_bond_in_PBE0-D3(BJ)": {"ligand": "iBu", "distances_Å": {"Si–C": 1.853}, "bond_order": 0.87, "relaxed_force_constant_N_per_m": 293, "ligand's_intrinsic_charge_e": -0.22, "ligand's_Bader_charge_e": -0.62, "electronic_energy_to_part_the_unrelaxed_fragments_kJ_per_mol": 413, "their_relaxation_afterwards_kJ_per_mol": {"the rest": -1, "the ligand": -34}}, "ceilings_on_the_rate": {"method": "A rough ceiling, as no path was searched: the equilibrium constant, times the rate at which the two products would rejoin if every collision of hard spheres 5 Å across did so, and at most kT/h. A barrier to rejoining, a change of spin or the need to line up makes the real rate lower, perhaps by powers of ten. It's the forward rate alone, in the high-pressure limit, so a small molecule at a reactor's pressure can be far slower, and a surface far faster. The rates aren't checked against measurements, and an error of 10 kJ/mol changes one 8-fold at 300 °C. The methods share their entropies, whose error can be tenfold too, and isn't in the spread.", "200 °C": {"log10_of_the_rate_per_s": {"ωB97M-V": -22.6, "PBE0-D3(BJ)": -20.0, "r²SCAN-D4": -17.9, "ωB97M(2)": -22.8, "CCSD(T)": -22.0}, "spread_across_methods_in_powers_of_ten": 4.9, "in_ωB97M-V": {"set_by": "the products' parting", "ΔH_kJ_per_mol": 387, "log10_of_the_prefactor_of_exp(−ΔH/RT)_per_s": 20.1}}, "300 °C": {"log10_of_the_rate_per_s": {"ωB97M-V": -15.1, "PBE0-D3(BJ)": -13.0, "r²SCAN-D4": -11.2, "ωB97M(2)": -15.3, "CCSD(T)": -14.6}, "spread_across_methods_in_powers_of_ten": 4.1, "in_ωB97M-V": {"set_by": "the products' parting", "ΔH_kJ_per_mol": 386, "log10_of_the_prefactor_of_exp(−ΔH/RT)_per_s": 20.1}}, "400 °C": {"log10_of_the_rate_per_s": {"ωB97M-V": -9.9, "PBE0-D3(BJ)": -8.0, "r²SCAN-D4": -6.5, "ωB97M(2)": -10.0, "CCSD(T)": -9.4}, "spread_across_methods_in_powers_of_ten": 3.5, "in_ωB97M-V": {"set_by": "the products' parting", "ΔH_kJ_per_mol": 386, "log10_of_the_prefactor_of_exp(−ΔH/RT)_per_s": 20.1}}}, "species": [{"species": "Si(iBu)Cl3", "name": "trichloro(isobutyl)silane", "formula": "C4H9Cl3Si", "spin": "singlet", "starts_relaxed": {"by the learned potential": 24, "by DFT, until clearly higher": 1}, "in_PBE0-D3(BJ)": {"bonds_to_the_centre": [{"ligand": "iBu", "count": 1, "distances_Å": {"Si–C": 1.853}, "bond_order": 0.87, "relaxed_force_constant_N_per_m": 293, "ligand's_intrinsic_charge_e": -0.22}, {"ligand": "Cl", "count": 3, "distances_Å": {"Si–Cl": 2.043}, "bond_order": 0.89, "relaxed_force_constant_N_per_m": 282, "ligand's_intrinsic_charge_e": -0.31}], "angles_degrees": {"C–Si–Cl": [109, 111, 113], "Cl–Si–Cl": [107, 108]}, "centre's_charge_e": {"intrinsic": 1.14, "Bader": 2.89}, "dipole_moment_D": 2.33, "highest_filled_level_eV": -8.81, "orbital_gap_eV": 8.43, "zero_point_energy_kJ_per_mol": 336.2, "entropy_at_298_K_J_per_mol_K": 439, "strongest_harmonic_infrared_bands_[cm⁻¹,km/mol]": [[576, 127], [594, 175], [746, 50], [764, 51], [3125, 58]], "atoms_Å": "Si 0.000 0.000 0.000; C 2.095 -1.734 1.945; C 2.324 -1.676 0.442; C 3.058 -2.919 -0.041; C 1.019 -1.509 -0.341; H 3.037 -1.901 2.470; H 1.662 -0.809 2.330; H 1.417 -2.551 2.205; H 2.953 -0.805 0.228; H 3.250 -2.878 -1.115; H 2.468 -3.818 0.160; H 4.017 -3.029 0.470; H 0.363 -2.373 -0.179; H 1.229 -1.483 -1.416; Cl -1.183 -0.202 1.653; Cl -1.237 0.358 -1.586; Cl 1.182 1.645 0.267"}}, {"species": "SiCl3", "name": "silicon trichloride", "formula": "Cl3Si", "spin": "doublet", "⟨S²⟩_in_ωB97M-V": 0.752, "starts_relaxed": {"by the learned potential": 16, "by DFT, until clearly higher": 3}, "in_PBE0-D3(BJ)": {"bonds_to_the_centre": [{"ligand": "Cl", "count": 3, "distances_Å": {"Si–Cl": 2.043}, "bond_order": 0.97, "relaxed_force_constant_N_per_m": 277, "ligand's_intrinsic_charge_e": -0.28}], "angles_degrees": {"Cl–Si–Cl": [109]}, "centre's_charge_e": {"intrinsic": 0.83, "Bader": 2.2}, "centre's_intrinsic_spin_population": 0.73, "dipole_moment_D": 0.56, "highest_filled_level_eV": -7.11, "orbital_gap_eV": 3.62, "zero_point_energy_kJ_per_mol": 13.2, "entropy_at_298_K_J_per_mol_K": 320, "strongest_harmonic_infrared_bands_[cm⁻¹,km/mol]": [[162, 2], [237, 5], [470, 19], [586, 336]], "atoms_Å": "Si 0.000 0.000 0.000; Cl 1.492 -1.090 -0.872; Cl 0.584 1.951 0.158; Cl -0.384 -0.747 1.862"}}, {"species": "iBu", "name": "isobutyl radical", "formula": "C4H9", "smiles": "[CH2]C(C)C", "spin": "doublet", "⟨S²⟩_in_ωB97M-V": 0.753}], "run_times": ["search over shapes, conformers and spins, with the learned potential OrbMol-v2, 3 runs (4 to 17 atoms): 11 to 55 s each on 4 vCPUs (AMD EPYC).", "PBE0-D3(BJ) relaxations and vibrations, in the DFT code (17 atoms): 116 s on 8 vCPUs (AMD EPYC).", "single points in four functionals, with PBE0's charges and bond orders, in the DFT code (17 atoms): 113 s on 8 vCPUs (AMD EPYC).", "PBE0-D3(BJ) relaxations and vibrations, in the DFT code, 2 runs (4 to 13 atoms): 43 to 69 s each on 4 vCPUs (AMD EPYC).", "single points in four functionals, with PBE0's charges and bond orders, in the DFT code, 2 runs (4 to 13 atoms): 15 to 35 s each on 4 vCPUs (AMD EPYC).", "CCSD(T) in a triple-zeta basis, and MP2 in a quadruple-zeta one, in the DFT code (17 atoms): 381 s on 16 vCPUs (AMD EPYC).", "CCSD(T) in a triple-zeta basis, and MP2 in a quadruple-zeta one, in the DFT code, 2 runs (4 to 13 atoms): 19 to 80 s each on 8 vCPUs (AMD EPYC).", "PBE0-D3(BJ) single points of the two unrelaxed fragments, in the DFT code (4 atoms): 7 s on 4 vCPUs (AMD EPYC)."]}